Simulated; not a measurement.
{"formula": "CrTi3Te8", "space_group": "R-3m", "property": "Bader charges", "method": {"name": "r²SCAN+rVV10, with Bader's analysis of the density", "program": "our DFT code", "known_error": "In our tests on over 100 crystals, our DFT code's and VASP's mean charges of an element differed by 0.01 e in the median, and by about 0.3 e at most, in perchlorates, where our DFT code's match a calculation with all the electrons."}, "notes": ["A Bader charge is not an oxidation state: in a salt it's usually smaller, and in an alloy it also counts how the atoms share the space.", "Our own script averages the atoms' charges, and gives any maximum of the density on a bond between two like atoms of a non-metal or metalloid to those atoms.", "Electrons between the atoms, as in an electride, count as an atom's unless the density has a maximum there.", "The values leave out spin–orbit coupling.", "The remaining notes are on the crystal's structure and ground state.", "r²SCAN+rVV10 can give a metal moments that are too large, or that the real one lacks, and can choose the wrong order."], "values": {"mean_charges_e": {"Cr": 0.97, "Ti": 1.49, "Te": -0.68}, "mean_basin_volumes_Å3": {"Cr": 12.0, "Ti": 10.8, "Te": 36.3}}, "structure": {"cell": {"a": 7.513, "c": 20.558}, "sites": [["Cr", "3a", 0, 0, 0], ["Ti", "9e", 0.5, 0, 0], ["Te", "6c", 0, 0, 0.25], ["Te", "18h", 0.1649, 0.8351, 0.0824]], "relaxed_in": "r²SCAN+rVV10", "starting_structure": "a calculated one from the Alexandria database"}, "ground_state": {"method": "r²SCAN+rVV10", "program": "our DFT code", "energy_above_hull_meV_per_atom": 13, "magnetic_order": "antiferromagnetic"}, "run_times": {"this_property": ["Our DFT code, r²SCAN+rVV10 single point with Bader charges (24 atoms, 160 k-points, spin-polarised): 3.3 min on 16 vCPUs (AMD EPYC)."]}}